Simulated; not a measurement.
{"formula": "LiFeInF6", "space_group": "P4_2nm", "property": "relaxed structure and formation energy", "method": {"name": "r²SCAN+U (U = 2.5 eV on Fe)", "program": "dft", "known_error": "On oxides and halides with a U in our tests, it missed measured formation enthalpies by 0.03 eV per atom and volumes by 1% on average. Its competing phases and elements may have used any of our builds. Put on one zero, their energies agreed within 0.13 meV per atom in nine of ten, but about one magnetic run in fifty ended in another state."}, "notes": ["A learned potential took the relaxation's first steps, and DFT finished it. No distortion of lower symmetry was looked for, except any that an order of spins or orbitals brings, so the crystal may be unstable against one.", "The hull is built from a list of measured and predicted phases of these elements, in the same method. Most of those were relaxed by a learned potential and then loosely by DFT, which in a few left the potential's cell as it was.", "The energies of the metals with a U, and of O₂, F₂ and Cl₂, each have a shift that is fitted to measured formation enthalpies.", "In our tests on fluorides of Cr and Co, the method favoured the metal's higher valence by about 0.2 eV per metal atom, which bears on the energy above the hull.", "A label such as F1 counts that element's sites, in the structure's order.", "The formation energy is relative to bcc Li, Fe's fitted energy, tetragonal In and F₂'s fitted energy.", "Our list of phases has no other structure of this formula, so none was compared.", "Its gap is called direct or indirect in the zone of the magnetic cell, which is twice as large as the crystal's primitive cell and folds its bands.", "In our tests on five chlorides and bromides, the gap in r²SCAN with a U was up to 1.5 eV too narrow. We have tested no fluoride, whose gap may be several eV too narrow.", "r²SCAN+U can choose the wrong magnetic order, or give one to a crystal that really has none."], "caution": "Some of these results are doubtful; see the notes after them.", "values": {"formation_energy_eV_per_atom": -2.814, "energy_above_hull_meV_per_atom": 10, "band_gap_eV": 2.18, "gap_is_direct": true, "least_direct_gap_eV": 2.18, "density_g_per_cm3": 4.42, "volume_Å3_per_atom": 12.18, "magnetic_order": "antiferromagnetic", "kind_of_order_is_decided_in_this_method": false, "net_moment_μB_per_formula_unit": 0.0, "dimensions_of_bonding": 3, "is_polar": true, "nearest_neighbours_Å": {"Fe–F": 2.02, "Li–F": 2.02, "In–F": 2.07}, "neighbours": {"Li": "6 F (4 at 2.02 and 2 at 2.13 Å) [LiF₆ octahedron, angles 78 to 101°]", "Fe": "6 F (2 at 2.02, 2 at 2.10 and 2 at 2.11 Å) [FeF₆ octahedron, angles 77 to 102°]", "In": "6 F (2 at 2.07, 2 at 2.09 and 2 at 2.10 Å) [InF₆ octahedron, angles 80 to 100°]", "F1": "1 Li at 2.02 Å, 1 In at 2.07 Å and 1 Fe at 2.10 Å", "F2": "1 Li at 2.02 Å, 1 In at 2.09 Å and 1 Fe at 2.11 Å", "F3": "1 Fe at 2.02 Å, 1 In at 2.10 Å and 1 Li at 2.13 Å"}, "shortest_distances_of_other_pairs_Å": {"Li–Fe": 3.19, "Fe–In": 3.21, "Li–In": 3.26}, "lowest_mixture_of_other_formulas": [{"formula": "LiInF4", "space_group": "I4_1/a", "share_of_atoms": 0.667, "formation_energy_eV_per_atom": -2.967, "structure_is_from": "our own calculations"}, {"formula": "FeF2", "space_group": "P4_2/mnm", "share_of_atoms": 0.333, "formation_energy_eV_per_atom": -2.537, "structure_is_from": "the Materials Project"}], "energy_above_that_mixture_meV_per_atom": 10}, "structure": {"cell": {"a": 4.762, "c": 9.668}, "sites": [["Li", "2a", 0, 0, 0], ["Fe", "2a", 0, 0, 0.3302], ["In", "2a", 0, 0, 0.6626], ["F", "4c", 0.1934, 0.1934, 0.1602], ["F", "4c", 0.2006, 0.2006, 0.498], ["F", "4c", 0.1997, 0.1997, 0.8291]], "relaxed_in": "r²SCAN+U (U = 2.5 eV on Fe)", "before_relaxation": {"source": "a calculated one from the Alexandria database", "space_group": "P4_2nm", "cell": {"a": 4.853, "c": 9.785}, "sites": [["Li", "2a", 0, 0, 0], ["Fe", "2a", 0, 0, 0.3303], ["In", "2a", 0, 0, 0.6632], ["F", "4c", 0.194, 0.194, 0.1621], ["F", "4c", 0.1986, 0.1986, 0.4977], ["F", "4c", 0.1997, 0.1997, 0.8292]]}}, "notes_on_the_results": {"notes": ["The lowest orders that were compared lie within 1 meV per magnetic atom of each other, so in this method the crystal would order only below about 10 K, if at all, unless other pairs of spins couple more strongly.", "Through its 6 F, Li shares edges with 1 Fe and 1 In, and corners with 4 Fe and 4 In. Through its 6 F, Fe shares edges with 1 Li and 1 In, and corners with 4 Li and 4 In. Through its 6 F, In shares edges with 1 Li and 1 Fe, and corners with 4 Li and 4 Fe.", "The magnetic order is undecided, since the lowest states are too close to rank with confidence.", "The gap depends on the order: in r²SCAN+U and on the same k-points, another state, with a net moment of 4.0 μB per formula unit, has a gap that is 0.12 eV narrower.", "Occupations of the d shells' natural orbitals, out of 1 for each spin, with U = 2.5 eV on Fe: Fe, majority 1.00 × 4, 0.99 and minority 0.99, 0.09, 0.06, 0.03 × 2.", "The electrons with a U may settle in several states, and this is the lowest that a search found in this cell."]}, "run_times": {"relaxation_and_ground_state": ["The learned potential PET-OMat, first guess at the structure, which DFT may not use (18 atoms): 6 s on 4 vCPUs (AMD EPYC).", "r²SCAN+U single point, 12 runs: from 17 s (18 atoms, 75 k-points, light settings) to 77 s (18 atoms, 192 k-points, spin-polarised) on 4 vCPUs (Intel Xeon), summing to 8.2 min.", "r²SCAN+U single point, 5 runs (36 atoms, spin-polarised): from 17 s (32 k-points, light settings) to 64 s (96 k-points) on 16 vCPUs (Intel Xeon), summing to 3.0 min.", "r²SCAN+U search for the lowest filling of the orbitals, 2 runs (spin-polarised, light settings): 39 s (18 atoms, 18 k-points) and 57 s (36 atoms, 12 k-points) on 4 vCPUs (Intel Xeon).", "r²SCAN+U relaxation (18 atoms, 75 k-points, spin-polarised, 6 steps): 16 s on 16 vCPUs (AMD EPYC).", "r²SCAN+U single point with band energies, 2 runs (36 atoms, 96 k-points, spin-polarised): 52 s (bands at 26 k-points) and 76 s (bands at 74 k-points) on 16 vCPUs.", "Together these used 2.1 vCPU-hours."]}}